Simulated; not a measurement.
{"material": "Fm-3m HfO₂(110), distorted by relaxation, on P4/mmm TiAl(101), which rearranged", "what": "A dielectric film's permittivity, and the inverse capacitance of its ideal interface, calculated in r²SCAN+rVV10", "check_against_measurements": "The interface capacitance from this method failed its check against measurements, so it is only an ideal, abrupt interface's and shouldn't be taken for a real device's. On six measured capacitors it did worse than guessing, being about 60 m²/F too low for two of amorphous Al₂O₃, for which sapphire stood in, and from 7 too low to 9 too high for the others. The permittivities were far better than guessing, but also missed the bars that were set beforehand: the static one through a few crystals with soft modes, and the electronic one narrowly.", "cell": {"method": "Both lattices are from r²SCAN+rVV10 in VASP, and the electrode is strained to fit the film. This is the pair's smallest fit, whose faces needn't be those that would grow. The learned potential PET-MAD, with D3's dispersion, relaxed 32 placings and chose the endings and how the two lie. r²SCAN+rVV10 in our DFT code then relaxed the stack to 0.01 eV/Å, within any symmetry that it nearly had, and with the electrode's last 3 Å held where that potential left it. The DFT runs have no spin. It wasn't searched for unstable modes, and nothing tests whether the two would react.", "film": {"bulk_lattice_lengths_A": [5.038, 5.038, 5.038], "atoms": 108, "thickness_between_outer_atoms_A": 21.4, "plane_at_the_interface_before_relaxing": "3 Hf and 6 O"}, "electrode": {"bulk_lattice_lengths_A": [2.806, 2.806, 4.061], "atoms": 40, "thickness_between_outer_atoms_A": 10.5, "plane_at_the_interface_before_relaxing": "4 Ti and 4 Al", "strain_in_the_plane": "+2.1% and −4.8%"}, "shortest_distance_across": "1.98 Å, from the electrode's Al to the film's O"}, "warnings": ["Some of these results are doubtful; see the notes after them."], "definitions": "The permittivity is along the film's normal. For a film of thickness t, 1/C per area is t/(ε ε₀) plus this one interface's inverse capacitance, and a capacitor's other interface adds its own. t counts from where the film would begin if all its atoms had the density of its middle, and each Å by which that plane is moved into the film adds 11.29/ε m²/F. A negative value only means that the film acts thinner than t. The added oxide thickness is the same quantity in Å of SiO₂. The electrode's imperfect screening is included. A small part of that, the Fermi level's rise within its bands, was worked out from its levels outside the program. Here t counts from 0.75 Å above the electrode's highest atom. Our DFT code's own output counts t from the input's dielectric_boundary, midway between the two sides, and lacks that small part, so it prints another value.", "with_relaxed_ions": {"method": "r²SCAN+rVV10, on 5×3 k-points with 0.15 eV of Gaussian smearing. A charged sheet over the film draws in 3×10¹² holes per cm², and the values come from a straight line through the potential's change in the film. The ions relax in its field, at 0 K, with the film free along its normal and in shear but clamped in its plane. Constant forces cancel those that the first relaxation left. Electrons were tried first, with frozen ions, and gave no value.", "program": "Our DFT code (PAW, 500 eV)", "known_error": "The permittivity was a median of 4% from measurements at room temperature, on 39 crystals, but four of the five measured above 30 came out 18 to 110% too high. The inverse capacitance failed its check, and in trials on about 40 stacks a thicker film, a tighter relaxation or an electrode's finer k-mesh moved it by up to 0.8 m²/F, but for one that then fell into another structure.", "warnings": ["Some of these results are doubtful; see the notes after them."], "why_null": "The film is too thin or uneven for one permittivity, which varies by 29% in its middle.", "errors_from_the_lines_bend_and_any_leak_alone": {"permittivity": 20.0, "inverse_capacitance_m2_per_F": 0.6}, "static_permittivity": null, "inverse_interface_capacitance_m2_per_F": 1.4, "added_oxide_thickness_A": 0.5, "notes_on_the_results": {"warnings": ["The gate stack's results may be inaccurate because the permittivity varies by 28.8% near the middle of the film. Use a thicker film of one material.", "So high a permittivity rests on a soft mode, and is very sensitive to the lattice and the temperature."]}}, "with_frozen_ions": {"method": "r²SCAN+rVV10, on 5×3 k-points with 0.15 eV of Gaussian smearing. A charged sheet over the film draws in 3×10¹² holes per cm², and the values come from a straight line through the potential's change in the film. The ions are frozen. Electrons were tried first, with frozen ions, and gave no value.", "program": "Our DFT code (PAW, 500 eV)", "known_error": "The permittivity was 5% too high on average, against 36 measured crystals. This inverse capacitance wasn't compared with measurements. A k-mesh twice as fine moved it by up to 0.3 m²/F on ten electrodes. VASP repeated it within 0.5 on five of the six stacks that had a value in both codes.", "errors_from_the_lines_bend_and_any_leak_alone": {"permittivity": 0.02, "inverse_capacitance_m2_per_F": 0.08}, "electronic_permittivity": 4.94, "inverse_interface_capacitance_m2_per_F": -0.3, "added_oxide_thickness_A": -0.1}, "bulk_crystal": {"method": "The dielectric response of the film's bulk crystal in r²SCAN+rVV10, along the film's normal, at 0 K and in a fixed cell", "program": "our DFT code", "known_error": "Against measurements, the electronic value was 5% too high on average (41 crystals). The static one was a median of 5% off (43), but up to 60% too high where a mode is soft, and over three times too high in rutile.", "pressure_at_this_lattice_GPa": 1.4, "static_permittivity": 31.9, "electronic_permittivity": 4.93}, "structure": {"about": "As relaxed above. The first 108 atoms are the film's.", "cell_in_the_plane_A": [[0.0, 5.038], [-10.687, 0.0]], "symbols": "Hf O O Hf O O Hf O O Hf O O Hf O O Hf O O Hf O O Hf O O Hf O O Hf O O Hf O O Hf O O Hf O O Hf O O Hf O O Hf O O Hf O O Hf O O Hf O O Hf O O Hf O O Hf O O Hf O O Hf O O Hf O O Hf O O Hf O O Hf O O Hf O O Hf O O Hf O O Hf O O Hf O O Hf O O Hf O O Hf O O Ti Al Ti Al Ti Al Ti Al Ti Al Ti Al Ti Al Ti Al Ti Al Ti Al Ti Al Ti Al Ti Al Ti Al Ti Al Ti Al Ti Al Ti Al Ti Al Ti Al", "positions_A": "-5.36 1.94 37.73; -7.14 3.21 38.01; -3.58 0.81 38.07; -3.58 4.51 36.46; -5.36 0.62 36.21; -5.36 3.18 36.15; -5.36 2.47 34.16; -3.58 3.98 34.39; -7.15 1.48 34.23; -7.15 0.02 32.61; -5.36 1.07 32.50; -5.36 3.62 32.51; -5.36 2.62 30.66; -7.16 4.11 30.73; -3.60 1.59 30.70; -7.13 0.13 28.96; -5.36 1.20 28.86; -5.36 3.70 28.94; -5.36 2.69 27.08; -7.09 4.17 27.14; -7.18 1.64 27.07; -7.17 0.21 25.35; -5.36 1.23 25.39; -5.36 3.77 25.29; -5.36 2.72 23.52; -7.16 4.16 23.49; -7.12 1.65 23.63; -7.10 5.29 21.80; -5.36 1.40 21.65; -5.36 3.89 21.74; -5.36 3.08 19.85; -7.29 4.35 20.00; -6.90 1.90 19.31; -7.20 0.34 18.00; -5.36 1.40 16.70; -5.36 4.39 18.32; -1.80 1.94 37.73; -3.58 3.21 38.01; -10.70 0.81 38.07; -10.70 4.51 36.46; -1.80 0.62 36.21; -1.80 3.18 36.15; -1.80 2.47 34.16; -10.70 3.98 34.39; -3.57 1.48 34.23; -3.58 0.02 32.61; -1.79 1.08 32.47; -1.80 3.62 32.51; -1.80 2.62 30.65; -3.56 4.11 30.73; -0.02 1.60 30.67; -3.59 0.13 28.96; -1.82 1.18 28.93; -1.79 3.70 28.90; -1.79 2.69 27.09; -3.63 4.17 27.14; -3.54 1.64 27.07; -3.55 0.21 25.35; -1.72 1.27 25.26; -1.88 3.77 25.33; -1.78 2.79 23.45; -3.56 4.16 23.49; -3.60 1.65 23.63; -3.62 5.29 21.80; -2.15 1.60 21.57; -1.66 4.05 21.77; -1.80 2.85 19.85; -3.43 4.35 20.00; -3.82 1.90 19.31; -3.52 0.34 18.00; -1.58 1.42 18.25; -1.90 3.90 17.99; -8.92 1.94 37.73; -10.70 3.21 38.01; -7.14 0.81 38.07; -7.14 4.51 36.46; -8.92 0.62 36.21; -8.92 3.18 36.15; -8.93 2.47 34.16; -7.14 3.98 34.39; -10.70 1.48 34.23; -0.02 0.02 32.61; -8.93 1.08 32.47; -8.93 3.62 32.51; -8.92 2.62 30.65; -0.02 4.12 30.73; -7.13 1.59 30.70; -0.02 0.15 28.96; -8.90 1.18 28.93; -8.93 3.70 28.90; -8.93 2.69 27.09; -0.02 4.15 27.10; -0.02 1.63 27.18; -0.02 0.16 25.36; -9.00 1.27 25.26; -8.84 3.77 25.33; -8.94 2.79 23.45; -0.02 4.13 23.64; -0.02 1.65 23.24; -0.02 5.32 21.64; -8.57 1.60 21.57; -9.06 4.05 21.77; -8.92 2.85 19.85; -0.02 4.24 19.78; -10.70 1.85 20.33; -10.70 0.08 17.90; -9.14 1.42 18.25; -8.82 3.90 17.99; -9.37 1.18 6.12; -0.02 3.71 6.00; -9.37 2.77 8.42; -0.02 0.25 8.39; -9.36 4.34 10.78; -0.02 1.84 10.72; -9.36 1.04 13.02; -0.02 3.52 13.21; -9.20 2.55 16.52; -0.02 0.32 15.24; -1.35 1.18 6.12; -2.69 3.71 6.00; -1.35 2.77 8.42; -2.69 0.25 8.39; -1.36 4.34 10.78; -2.69 1.85 10.71; -1.37 1.04 13.02; -2.69 3.46 13.11; -1.52 2.55 16.52; -2.65 5.05 15.26; -4.02 1.18 6.12; -5.36 3.71 6.00; -4.02 2.77 8.42; -5.36 0.25 8.39; -4.03 4.37 10.70; -5.36 1.85 10.72; -4.03 0.89 13.02; -5.36 3.41 13.09; -4.01 2.44 15.42; -5.36 4.97 15.36; -6.70 1.18 6.12; -8.03 3.71 6.00; -6.70 2.77 8.42; -8.03 0.25 8.39; -6.69 4.37 10.70; -8.03 1.85 10.71; -6.69 0.89 13.02; -8.03 3.46 13.11; -6.71 2.44 15.42; -8.08 5.05 15.26"}, "notes_on_the_results": {"warnings": ["In the film's middle, bonds have changed by 0.10 Å rms and the spacing by +1.0%. So it is no longer quite the named crystal.", "The electrode's bonds have changed by 0.17 Å rms since it was joined, so it may no longer have the named structure."]}, "run_times": ["structure search with the learned potential PET-MAD and D3 (148 atoms): 437 s on 16 vCPUs (AMD EPYC).", "r²SCAN+rVV10 relaxation of the stack in our DFT code (148 atoms): 1,504 s on 16 vCPUs (AMD EPYC).", "r²SCAN+rVV10 gating of the stack with frozen ions in our DFT code, 2 runs (148 atoms): 399 to 443 s each on 32 vCPUs (AMD EPYC).", "r²SCAN+rVV10 gating of the stack with relaxed ions in our DFT code (148 atoms): 1,357 s on 60 vCPUs (AMD EPYC).", "r²SCAN+rVV10 dielectric response of the bulk crystal in our DFT code (3 atoms): 16 s on 16 vCPUs (AMD EPYC)."]}